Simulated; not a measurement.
{"formula": "Cs2AgNbSe4", "space_group": "Fddd", "property": "core-level binding energy in X-ray photoemission", "of": {"line": "Cs 3d5/2"}, "method": {"name": "HSE06 without the valence electrons' spin–orbit coupling, with a core electron taken out of one atom in a supercell of 48 atoms, and the valence electrons relaxed (ΔSCF)", "program": "dft", "known_error": "In our tests without moments, this calculation in HSE06 put 15 measured lines of elements past Ti too low by 0.4 to 2.8 eV, and in our runs it put the 3d lines of Ba and Cs about 5 eV below estimates that add r²SCAN's shift to the metal's measured line, so only differences between one element's crystals should be set against measurements."}, "notes": ["The hole leaves the supercell charged. The DFT code adds 0.39 eV for its periodic images, with the electrons' permittivity of 3.9 to 5.1 that it gives in r²SCAN.", "Counted from the valence band's top, an energy tells as much of that top as of the atom's charge, and a spectrum that is counted from the Fermi level would lie higher.", "The energies are the calculation's own, with no measured line to set their scale. In the supercell, the DFT code's search for a lower state of the electrons was off. Satellites, vibrations and surfaces are left out.", "The remaining notes are on the crystal's structure and ground state.", "r²SCAN+rVV10 puts Cu's and Ag's filled d levels too high, so such a compound's gap is typically 0.6 to 1.1 eV too narrow, and can close."], "values": {"binding_energy_from_the_valence_band_top_eV": 719.78, "counted_from": "the valence band's top"}, "structure": {"origin_choice": 2, "cell": {"a": 6.097, "b": 14.423, "c": 25.071}, "sites": [["Cs", "16g", 0.125, 0.125, 0.4442], ["Ag", "8a", 0.125, 0.125, 0.125], ["Nb", "8b", 0.125, 0.125, 0.625], ["Se", "32h", 0.0965, 0.2761, 0.9316]], "relaxed_in": "r²SCAN+rVV10", "starting_structure": "a measured one from the Crystallography Open Database"}, "ground_state": {"method": "r²SCAN+rVV10", "program": "dft", "energy_above_hull_meV_per_atom": 0, "magnetic_order": "none"}, "notes_on_the_results": {"notes": ["The same calculation in plain r²SCAN gives 723.19 eV. Part of that difference is the core's own, and alike in all of the element's crystals.", "The energies include +0.08 eV, by which a finer search of the k-points moves their zero in the ground state's own functional."]}, "run_times": {"this_property": ["HSE06 single point (16 atoms, 12 k-points): 24 s on 16 vCPUs (AMD EPYC).", "r²SCAN DFPT permittivity and Born charges with their ground state (16 atoms, 40 k-points, further k-points of its own for the field's response): 28 s on 16 vCPUs (AMD EPYC).", "pydefect, image-charge correction: 2 s on 4 vCPUs (AMD EPYC).", "HSE06 ΔSCF core-level binding energy from a ground state and a spin-polarised core-hole run (48 atoms, 4 k-points): 40 min on 32 vCPUs (Intel Xeon).", "r²SCAN+rVV10 single point (16 atoms, 12 k-points): 14 s on 4 vCPUs (AMD EPYC).", "r²SCAN single point (16 atoms, 12 k-points): 11 s on 4 vCPUs (AMD EPYC).", "r²SCAN ΔSCF core-level binding energy from a ground state and a spin-polarised core-hole run (48 atoms, 4 k-points): 2.2 min on 16 vCPUs (AMD EPYC).", "Together these used 22 vCPU-hours."]}}